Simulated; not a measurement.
{"formula": "Ba2AgAl4Si3", "space_group": "P-4m2", "property": "electric field gradients and quadrupole couplings", "method": {"name": "r²SCAN", "program": "dft", "known_error": "In our tests on 74 crystals, 83 quadrupole couplings of various elements lay typically 10% from the measured ones, and within 25% four times in five, though small ones can be far off."}, "notes": ["The gradients are for atoms at rest. Vzz is the tensor's principal value of largest size. A coupling is the size of eQVzz/h, for the isotope's tabulated quadrupole moment Q (Stone, IAEA, INDC(NDS)-0833, 2021). A site's number counts its element's sites in the structure's order."], "caution": "Some of these results are doubtful; see the notes after them.", "structure": {"cell": {"a": 4.577, "c": 10.527}, "sites": [["Ba", "2g", 0, 0.5, 0.2482], ["Ag", "1a", 0, 0, 0], ["Al", "1c", 0.5, 0.5, 0.5], ["Al", "1d", 0, 0, 0.5], ["Al", "2g", 0, 0.5, 0.8759], ["Si", "1b", 0.5, 0.5, 0], ["Si", "2g", 0, 0.5, 0.6215]], "relaxed_in": "r²SCAN", "starting_structure": "a calculated one from the Alexandria database"}, "values": {"sites": {"Ba": {"Vzz_1e21_V_per_m2": -3.44, "asymmetry": 0.54, "isotope": "137Ba", "quadrupole_coupling_size_MHz": 19.6, "highest_NQR_line_MHz": 10.3}, "Ag": {"Vzz_1e21_V_per_m2": -10.0, "asymmetry": 0.0}, "Al1": {"Vzz_1e21_V_per_m2": -1.3, "asymmetry": 0.0, "Vzz_axis": "along c", "isotope": "27Al", "quadrupole_coupling_size_MHz": 4.61, "highest_NQR_line_MHz": 1.38}, "Al2": {"Vzz_1e21_V_per_m2": -1.11, "asymmetry": 0.0, "Vzz_axis": "along c", "isotope": "27Al", "quadrupole_coupling_size_MHz": 3.92, "highest_NQR_line_MHz": 1.18}, "Al3": {"Vzz_1e21_V_per_m2": -1.72, "asymmetry": 0.28, "Vzz_axis": "at right angles to c", "isotope": "27Al", "quadrupole_coupling_size_MHz": 6.09, "highest_NQR_line_MHz": 1.8}, "Si1": {"Vzz_1e21_V_per_m2": -3.43, "asymmetry": 0.0}, "Si2": {"Vzz_1e21_V_per_m2": -0.09, "asymmetry": 0.59}}}, "ground_state": {"method": "r²SCAN", "program": "dft", "energy_above_hull_meV_per_atom": 91, "magnetic_order": "none"}, "notes_on_the_results": {"notes": ["By Löwdin's projections, Al1's p orbital along the axis of Vzz holds 0.71 electrons, and the two across it 0.60 each on average; Al2's p orbital along the axis of Vzz holds 0.69 electrons, and the two across it 0.60 each on average; Al3's p orbital along the axis of Vzz holds 0.88 electrons, and the two across it 0.66 each on average. These counts move charge from anions to cations, so they compare only between sites with like neighbours, and to about 0.03 electron. In our tests such counts followed large changes of a gradient, but not always those of about 10%.", "At Ba, Ag, Si1 and Si2, a coarser mesh of k-points may change the gradient by up to a quarter, or by 0.04 × 10²¹ V/m² where it is small."]}, "run_times": {"this_property": ["r²SCAN single point with electric field gradients (10 atoms, 1,800 k-points): 17 s on 16 vCPUs (AMD EPYC).", "r²SCAN single point with electric field gradients (10 atoms, 800 k-points): 25 s on 4 vCPUs (AMD EPYC).", "r²SCAN single point (10 atoms, 384 k-points): 24 s on 4 vCPUs (AMD EPYC).", "Together these used 7.8 vCPU-minutes."]}}